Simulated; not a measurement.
{"property": "adsorption energy", "adsorbate": "SOCl2", "adsorbate_name": "thionyl chloride", "adsorbate_formula": "Cl2OS", "surface": "bare Ru(0001)", "series": ["Adsorption of chlorinating gases on bare Ru(0001), changing the gas", "Adsorption of compounds of S on bare Ru(0001), changing the ligands", "Adsorption of SOCl2 on the close-packed faces of bare metals, changing the metal", "Adsorption of SOCl2 on the metals, nitrides and oxides that meet in selective deposition, changing the surface", "Adsorption of SOCl2 on Ru(0001), changing how the surface is ended"], "definition": "The energy of the slab with one adsorbate, less those of the relaxed clean slab and the free adsorbate, so that a negative one means binding. It has no zero-point, thermal or spin–orbit term.", "method": "Plane-wave PAW DFT, with a dipole correction and Gaussian smearing of 0.2 eV, extrapolated to none. r²SCAN+rVV10 relaxed the slabs at a cutoff of 570 eV with a shifted 2×2 mesh, and their energies are single points with a shifted 3×3 mesh. rev-vdW-DF2 and vdW-DF2 each relaxed the lowest structure and its references again, with no search of its own (so a looser form may be lower in it) and with the slab scaled to its own lattice, at 510 eV (570 for vdW-DF2). The free adsorbate is in a box, at Γ with 0.01 eV of smearing. The DFT code's cutoffs are the middle of a smooth edge, and its single points have its search for lower electronic states. The slab's runs have no spin.", "slab": "The slab was cut from the bulk crystal, with 4 atomic layers. The lowest 2 are held at the bulk's places. Its cell has 64 Ru, and one adsorbate on one side, which is 0.99 per nm².", "search": "The learned potential PET-MAD with D3 and another learned potential proposed poses from 208 starts and 48 further moves. DFT took a few steps in 7 trials, and went on to relax 3. The search was for the whole molecule, and didn't look for its reactions, whose products may lie much lower. Starts were put in contact, so a barrier may lie between the gas and a structure here.", "known_errors": "Against 21 measured energies of atoms, CH₃, CO and NO on late transition metals, most at a higher coverage than ours, r²SCAN+rVV10 failed our check. It missed them by 0.55 eV on average (23% of their mean), always binding too strongly, and changes between like cases by 0.14 eV (38%). The other methods' errors in the energies were 20% in rev-vdW-DF2, 8% in vdW-DF2 and 8% in RPBE. For CO and NO alone r²SCAN+rVV10's error was 51%, and it put CO on another site on 4 of 5 metals where it is measured on top. None of those adsorbates had Cl or S. Against the RPA on its own structures, on Cu, Ru, Mo and TiN, r²SCAN+rVV10 bound molecules more strongly by 0.42 eV on average (44%, in 38 cases), and atoms and radicals by 0.45 eV (12%, in 17). rev-vdW-DF2 did so by 21% and 13%. In 70 random cases, two searches that were at least as thorough as this one differed by over 0.05 eV in five (by up to 1.2 eV, or about 50%), and in a sixth only one of them found a minimum with the molecule whole. So a lower structure is missed in a few per cent or more. In 25 cases, 1.3 to 2 times the area moved the energy by 0.02 eV on average (1%), and 0.19 at most. On ten metallic faces two more held layers moved CO's and O's energies by 0.06 eV on average (2%), and by 0.13 at most.", "outcome": "No start stayed whole when DFT relaxed it, even one that began with no bond to the surface, so there is no value for the whole adsorbate. The rest is for the lowest product of those starts or of the same at other sites, which needn't be the lowest that there is.", "energy_of_that_product_eV": {"r²SCAN+rVV10": -7.19, "rev-vdW-DF2": -6.58, "vdW-DF2": -5.44}, "agreement": "The 3 functionals agree on the sign. They span 1.75 eV, or 24% of r²SCAN+rVV10's value.", "in_r²SCAN+rVV10": {"geometry": {"about": "A bond here is a distance within 0.4 Å of the sum of two covalent radii, or 0.3 Å with H.", "binding": "It is split into OS (bonded to the surface's Ru) and 2 × Cl (bonded to the surface's Ru). Within the adsorbate 2 S–Cl bonds opened.", "bonds_to_the_surface": {"adsorbate S (which had bonds to 2 Cl and 1 O) to surface Ru": {"ang": [2.31, 2.31], "bond_index_ICOBI": [0.57, 0.56]}, "adsorbate O (which had bonds to 1 S) to surface Ru": {"ang": [2.05], "bond_index_ICOBI": [0.44]}, "adsorbate Cl (which had bonds to 1 S) to surface Ru": {"ang": [2.45, 2.47, 2.48, 2.48, 2.49, 2.49], "bond_index_ICOBI": [0.28, 0.27, 0.27, 0.27, 0.26, 0.26]}}, "height_of_its_lowest_S_over_the_outermost_Ru_ang": 1.89, "its_most_changed_bonds_free_and_adsorbed_ang": {"S–O": [[1.437, 1.615]]}, "largest_move_in_the_slab_but_for_H_ang": {"Ru": 0.05}, "shortest_distance_to_its_periodic_images_ang": 4.62}, "rVV10's_term_within_the_whole_eV": -0.63, "bader_charges_e": {"net_on_the_adsorbate's_atoms": -1.58, "at_its_closest_bonds_before_and_after": {"adsorbate S (which had bonds to 2 Cl and 1 O)": [1.76, 0.45], "adsorbate O (which had bonds to 1 S)": [-1.23, -1.08], "adsorbate Cl (which had bonds to 1 S)": [-0.27, -0.48], "surface Ru": [-0.06, 0.06]}}, "dipole_of_the_free_adsorbate_debye": 1.26, "work_function_clean_and_covered_eV": [5.15, 5.21], "d_band_centre_of_the_clean_site_from_the_fermi_level_eV": {"Ru": -1.59}, "structure": {"about": "In Å, from the slab's nearest atom, with z along the outward normal.", "cell_ang": [[10.788, 0.0, 0.0], [-5.394, 9.343, 0.0], [0.0, 0.0, 27.0]], "adsorbate": ["S 1.76 1.02 1.86", "O 0.37 0.20 2.00", "Cl 2.71 -3.09 1.90", "Cl 4.11 3.93 1.90"], "nearest_atoms_of_the_slab": ["Ru 0.00 0.00 0.00", "Ru 1.36 2.35 0.01", "Ru 2.74 0.04 0.01", "Ru 5.41 4.68 -0.04", "Ru 1.39 -2.34 -0.04", "Ru 2.75 -4.65 -0.02", "Ru 4.08 -2.32 -0.03", "Ru 2.73 4.70 -0.02", "Ru 4.11 2.37 -0.04", "Ru -1.33 2.35 -0.05", "Ru 4.05 7.04 -0.04", "Ru -2.69 0.02 -0.04", "Ru 6.80 2.31 -0.04", "Ru 5.45 -4.68 -0.05"]}}, "as_the_other_functionals_relaxed_it": {"rev-vdW-DF2": {"lattice_longer_by_percent": 0.5, "bond_from_its_S_to_Ru_ang": 2.33}, "vdW-DF2": {"lattice_longer_by_percent": 3.6, "bond_from_its_S_to_Ru_ang": 2.4}}, "orbital_levels_from_the_vacuum_eV": {"about": "An empty level within 1.2 eV of the vacuum is left out.", "r²SCAN+rVV10": {"free_adsorbate": {"highest_filled": -7.91, "lowest_empty": -3.48}}}, "runs_below": "They are those on the slab with its adsorbate, and any that ran out of memory. The references' had like inputs, and are left out with their warnings. The first steps were stopped after six on purpose, which the DFT code can call a failure.", "run_times": ["relaxations with a learned potential, and not DFT (68 atoms): 21 s on one shared H100.", "search for poses with the learned potential PET-MAD-S 1.6.0 and D3 (68 atoms): 438 s on 16 vCPUs (Intel Xeon).", "r²SCAN+rVV10 first steps from several poses in the DFT code, 2 runs (68 atoms): 313 to 510 s each on 8 vCPUs (AMD EPYC).", "r²SCAN+rVV10 relaxation, 3 runs (68 atoms): 162 to 576 s each on 8 vCPUs (AMD EPYC, Intel Xeon).", "r²SCAN+rVV10 single point (68 atoms): 486 s on 8 vCPUs (AMD EPYC).", "rev-vdW-DF2 relaxation (68 atoms): 99 s on 8 vCPUs (AMD EPYC).", "rev-vdW-DF2 single point (68 atoms): 96 s on 8 vCPUs (AMD EPYC).", "vdW-DF2 relaxation (68 atoms): 252 s on 8 vCPUs (Intel Xeon).", "vdW-DF2 single point (68 atoms): 85 s on 8 vCPUs (AMD EPYC)."]}